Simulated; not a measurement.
{"formula": "BaZnAsF", "space_group": "P4/nmm", "property": "point defect", "of": {"defect": "C on As's site"}, "method": {"name": "DD-RSH-CAM supercell at one k-point, with the atoms held where r²SCAN left them after a search in PBEsol, and corrected for its size", "program": "VASP 6.6.1, with our DFT code for the band gap and the permittivities, and pydefect 0.10.1 for the correction", "known_error": "Four deep acceptors' levels were 0.4 to 1.2 eV deeper than measured."}, "notes": ["Charges from +1 to −1 were calculated, in a supercell of 48 atoms whose images lie 9.5 Å apart. There, at one mean-value k-point, away from Γ, VASP relaxed seven defect structures with PBEsol, and then, with r²SCAN, the best at each charge that the defect held. A relaxation stops, often at its first step in the second functional, once it is predicted to gain under 4 meV more in the first or 8 meV in the second, and that gain is counted. One that runs out of steps may have up to 50 meV left. The size correction (after Kumagai and Oba) uses a static permittivity of 13.5 to 17.8 by axis.", "Only the nearest neighbours are listed, so longer bonds may be left out.", "In our tests on seven alkali halides, DD-RSH-CAM's gap was within 0.45 eV of the measured one in five, and 0.8 and 1.3 eV too wide in the two fluorides. So this gap may be too wide, and levels may lie nearer one edge or both than is given."], "structure": {"origin_choice": 2, "cell": {"a": 4.234, "c": 9.566}, "sites": [["Ba", "2c", 0.25, 0.25, 0.3366], ["Zn", "2a", 0.75, 0.25, 0], ["As", "2c", 0.25, 0.25, 0.8455], ["F", "2b", 0.75, 0.25, 0.5]], "relaxed_in": "r²SCAN", "starting_structure": "a calculated one from the Materials Project"}, "values": {"host_band_gap_eV": 1.45, "stable_charges": [0, -1], "further_charges_may_be_stable": true, "transition_levels": [{"charges": "0/-1", "above_valence_band_eV": 0.79, "below_conduction_band_eV": 0.66}]}, "ground_state": {"method": "r²SCAN", "program": "our DFT code", "energy_above_hull_meV_per_atom": 0, "magnetic_order": "none"}, "notes_on_the_results": {"notes": ["VASP then ran DD-RSH-CAM on three of the defect's structures and on the perfect cell, with the atoms held. Those are the states that were stable in r²SCAN or might become so, and the hybrid hasn't tested any other charge. The valence-band top is the perfect cell's highest level, moved by r²SCAN's step from its k-point to the true top, and the gap of 1.5 eV is DD-RSH-CAM's by our DFT code. DD-RSH-CAM's share of exact exchange falls from 100% at short range to 14% at long range, which is the inverse of the crystal's electronic permittivity, and is half way between at 0.4 Å.", "As the Fermi level rises through the gap, the defect's charge goes from 0 to −1. (0/−1) lies 0.79 eV above the valence-band top and 0.66 eV below the conduction-band bottom. No positive state was found to be stable in the gap (but no starting structure put a second hole into the first one's distortion).", "Counting from the valence-band top, the study from r²SCAN's energies, in HSE06's gap of 1.0 eV, has (0/−1) at 0.47 eV. That puts (0/−1) 0.53 eV below HSE06's conduction-band bottom. That study's energy at a charge of 0 isn't plain r²SCAN's, whose self-interaction tends to spread a carrier. The trapped hole's energy is taken from its orbital, as calculated in the same structure without that carrier.", "At a charge of −1, it has 4 Zn at 2.14 Å and 4 Ba at 3.51 to 3.53 Å, where As had 4 Zn at 2.58 Å and 4 Ba at 3.46 Å. At a charge of 0, with one unpaired electron and 69% of the atoms' spin on one C, it has 4 Zn at 2.13 Å, where As had 4 Zn at 2.58 Å and 4 Ba at 3.46 Å (of which 4 Ba are now 3.72 to 3.77 Å away), and lies 0.5 Å off the site.", "With self-interaction taken out, the study in r²SCAN traps a hole 0.47 eV from the valence-band top, at a charge of 0. Methods can differ by half an eV or more on such a carrier, even on one structure.", "The remaining notes are on the crystal's structure and ground state.", "At its size, the gap in r²SCAN is typically 20 to 40% too narrow, by our tests, and can be under half the real one."]}, "run_times": {"this_property": ["Our DFT code, r²SCAN DFPT permittivity and Born charges with their ground state (8 atoms, 256 k-points, further k-points of its own for the field's response): 53 s on 16 vCPUs (AMD EPYC).", "Our DFT code, RPA@r²SCAN dielectric matrix at one q-point with its ground state (8 atoms, 4 k-points, 715 empty bands, 150 eV screening cutoff): 21 s on 16 vCPUs (AMD EPYC).", "Our DFT code, DD-RSH-CAM single point (8 atoms, 147 k-points): 65 s on 16 vCPUs (AMD EPYC).", "Our DFT code, r²SCAN single point (8 atoms, 64 k-points): 8 s on 4 vCPUs (AMD EPYC).", "Our DFT code, HSE06 single point (8 atoms, 147 k-points): 38 s on 16 vCPUs (AMD EPYC).", "Our DFT code, r²SCAN single point with band energies (8 atoms, 147 k-points, bands at 4 k-points): 7 s on 4 vCPUs (AMD EPYC).", "Our DFT code, r²SCAN DFPT Γ-point phonons, permittivity and Born charges with their ground state (8 atoms, 256 k-points, further k-points of its own for the field's response): 78 s on 16 vCPUs (AMD EPYC).", "pydefect, finite-size charge corrections, 12 runs: 2 to 3 s each on 4 vCPUs, summing to 28 s.", "Its runs, timed or not, include those on the perfect crystal, and the semilocal search for the defect's structures."]}}